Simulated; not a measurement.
{"formula": "K2AgPu2S6", "space_group": "C2/m", "property": "magnetic ground state among collinear orders", "method": {"name": "r²SCAN+rVV10", "program": "dft", "known_error": "On compounds of Ce, Yb and the actinides in our tests, it told rightly whether a magnet has a net moment or is an antiferromagnet in 29 of 41, and gave moments to 30 of 43 that have no magnetic order."}, "notes": ["The moments are spins alone, and a site's is that within a sphere whose radius is about 0.4 of its atom's shortest bond.", "A label such as S1 counts that element's sites, in the structure's order.", "The values with spin–orbit coupling rest on a further run, with no atom moved and the spins started along c. All the others leave it out. A small change in an actinide's spin doesn't show that the coupling matters little.", "A partly filled 5f shell has several states in r²SCAN, and a calculation can end in one that is up to 0.1 eV per atom above the lowest, with another gap and another ranking of the magnetic orders.", "The moments on plutonium are the spins alone, without the orbital moment, which opposes the spin and is usually as large or larger. The real moments on plutonium, and their order, may be quite different, or they may vanish.", "r²SCAN puts the filled 5f levels of plutonium too high and the empty ones too low, so the real gap may be much wider than r²SCAN's."], "caution": "Some of these results are doubtful; see the notes after them.", "values": {"magnetic_order": "ferromagnetic", "kind_of_order_is_decided_in_this_method": false, "net_moment_μB_per_formula_unit": 7.0, "magnetisation_T": 0.27, "site_moments_μB": {"Ag": -0.21, "Pu": 3.98, "S1": -0.2, "S2": -0.18}, "with_spin_orbit": {"sizes_of_spin_moments_μB": {"Ag": 0.2, "Pu": 3.77, "S": {"from": 0.16, "to": 0.18}}, "net_spin_moment_μB_per_formula_unit": 6.74}, "without_it_on_the_same_k_points": {"sizes_of_spin_moments_μB": {"Ag": 0.21, "Pu": 3.98, "S": {"from": 0.18, "to": 0.2}}, "net_spin_moment_μB_per_formula_unit": 7.0}, "list_of_orders": [{"order": "parallel spins", "energy_meV_per_magnetic_atom": 0}, {"order": "spins opposed in none of the Pu–Pu pairs at 3.92 Å, none at 4.00 Å and half at 7.72 Å", "energy_meV_per_magnetic_atom": 0.1}, {"order": "spins opposed in none of the Pu–Pu pairs at 3.92 Å, none at 4.00 Å and all at 7.72 Å", "energy_meV_per_magnetic_atom": 0.1}, {"order": "spins opposed in half of the Pu–Pu pairs at 3.92 Å, all at 4.00 Å and none at 7.72 Å", "energy_meV_per_magnetic_atom": 66}, {"order": "spins opposed in all of the Pu–Pu pairs at 3.92 Å, none at 4.00 Å and all at 7.72 Å", "energy_meV_per_magnetic_atom": 84}]}, "structure": {"cell": {"a": 6.622, "b": 12.192, "c": 7.72, "beta": 105.96}, "sites": [["K", "4g", 0, 0.1563, 0], ["Ag", "2c", 0, 0, 0.5], ["Pu", "4h", 0, 0.336, 0.5], ["S", "4i", 0.2632, 0, 0.3128], ["S", "8j", 0.2362, 0.1791, 0.7017]], "relaxed_in": "r²SCAN+rVV10", "starting_structure": "a calculated one from the Alexandria database"}, "ground_state": {"method": "r²SCAN+rVV10", "program": "dft", "energy_above_hull_meV_per_atom": 115}, "notes_on_the_results": {"notes": ["A run with spin–orbit coupling can settle in several states, so it was started both afresh and from the saved density of a run without the coupling. The start from the density gives the values with the coupling, since it ended 71 meV per Pu atom below the fresh start, which had no gap, or one under 0.05 eV. These starts can't rule out a still lower state. Each run that read the density was on the DFT code, and its time includes a repeat of the run that saved it.", "By their coarse meshes of k-points, the list's energies can be several meV off.", "The magnetic order is undecided, since the lowest states are too close to rank with confidence. One of them has opposed spins and no net moment, and the values are for another.", "This is the lowest state found from 13 collinear starts. The list's distances and energies, per Pu, are from rougher runs with fewer k-points, on the structure relaxed from parallel spins. With the full k-points, and relaxed only where that promised a gain, the best other state of short period (spins opposed in none of the pairs at 3.92 Å, none at 4.00 Å and all at 7.72 Å) lies 0.1 meV per Pu higher. An order that turns over less often, as with two layers up and two down, or unevenly, as with one spin in four, lies closer to parallel spins, at +0.1 meV per Pu with the full k-points, but isn't counted as the best other state. The list leaves out further states, from +66 up."]}}